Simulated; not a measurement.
{"material": "amorphous SiO₂/largely crystalline HfO₂ with an oxide layer of 75% Li and 25% W", "family": "dipole layers between amorphous silica and largely crystalline hafnia", "design": {"dopant": "Li", "codopant": "W", "share": 25}, "added_cations_1e14_per_cm2": {"Li": 5.44, "W": 1.81}, "method": "Learned potentials made this structure. NEP89 quenched the two films, and PET-MAD relaxed them, and then, with every mass set to 25 u, melted the middle of the stack at 5000 K, held it at 3200 K for 4.5 ps, cooled it to 1400 K in 9 ps and then to 100 K, and relaxed it. r²SCAN at 500 eV (PAW, Γ point, dipole correction) then relaxed it for up to 12 steps, towards 0.12 eV/Å. Atoms tagged 0 stayed where the potentials put them, and those tagged 2 moved as one body. The undoped stacks' and crystalline oxides' values were calculated beforehand in the DFT code, with the same PAW files. A threshold shift is the vacuum step of a blank, which is the same stack with a layer of HfO₂, less this stack's.", "check_against_measurements": "This method missed its check: for six elements, differences between mean shifts were 0.32 V off, where 0.25 was allowed and predicting no change gives 0.44. That supports a large change's direction, and not its size. The other quantities are unchecked. No measured shift was compared for Li. No measured shift was compared for W.", "limits": "There is no silicon channel, gate metal or fixed charge, and the layer was put at the interface by hand. The potentials have no explicit long-range electrostatics. PET-MAD's energies favour large dipoles more than r²SCAN's do, so it probably exaggerates differences between layers. The slab's free faces can set its gap. The melt's height is fixed by an assumed volume for each oxide, which the added thickness mostly repeats.", "note": "This is one small glass. Its step scatters from glass to glass by 0.6 to 1.2 V, depending on the layer, so only the mean of many is a prediction. A state's shares are as the DFT code divides it among the atoms, and another division would give other shares.", "zero_of_the_shifts": "The blank only adds HfO₂ to HfO₂, which should shift nothing, yet its vacuum step lies 0.26 ± 0.05 V from that of the stack with no layer, for an unknown cause. So the zero of these shifts is unsure by about that much, and those from the blank were mostly more negative than the measured ones.", "threshold_shift_of_all_cells_V": {"mean": -0.741, "standard_error": 0.079, "cells": 127, "mean_from_the_stack_with_no_layer": -0.474}, "r2SCAN": {"vacuum_step_hafnia_less_silica_eV": -1.798, "slab_gap_eV": 2.957, "highest_filled_state_shares": {"O": 0.94, "Si": 0.04, "Hf": 0.0, "W": 0.0, "Li": 0.03}, "lowest_empty_state_shares": {"O": 0.39, "Si": 0.0, "Hf": 0.07, "W": 0.54, "Li": 0.0}, "threshold_shift_V": -0.126, "largest_force_left_eV_per_angstrom": 0.211, "dopants": {"Li": {"effective_coordination_number": 2.83, "oxygen_bond_angstrom": 1.954, "share_of_its_oxygens_on_Si": 0.65, "share_of_its_oxygens_on_Hf": 0.35}, "W": {"effective_coordination_number": 4.63, "oxygen_bond_angstrom": 1.849, "share_of_its_oxygens_on_Si": 0.0, "share_of_its_oxygens_on_Hf": 1.0}}, "Si_O_Si_bridges": 42, "oxygens_on_one_Si": 12, "O_O_bonds": 0}, "structure_from_the_learned_potentials": {"cell_angstrom": [10.5, 10.5, 28.0], "elements": "O O O O O Si O Si O O O O Si O Si O Si O Si O O O O Si O Si Si Si O Si O O O Si O Si Si O Si Si O O Si O O Si O Si O O O O O O O Si Si O O O O Si O O O O O O Si O O Si O O O O Hf O Hf Hf Hf Hf O O O O O O O Hf O O O O O O Hf O Hf Hf O O O O O O Hf O O O O Hf O Hf O O O Hf O Hf O O O O Hf O O O O O Hf Hf Hf O O Hf Hf O O Hf O Hf Hf Hf W Li O Li W Li O Li O O Li O O O O Li O", "tags": "11101000101010011001111111101001000111111101001000110011101000000100001011211122222121222121112122121111212211212121222222112212221211111211211211111111111111111", "positions_angstrom": [[4.357, 1.756, 10.138], [2.684, 7.719, 9.8], [5.471, 6.078, 11.2], [7.817, 4.798, 7.894], [0.139, 0.294, 16.923], [1.522, 1.25, 6.143], [5.402, 3.393, 7.637], [4.64, 0.647, 6.274], [7.735, 9.969, 10.197], [2.52, 8.545, 5.323], [4.208, 4.445, 9.69], [1.077, 5.396, 6.624], [4.409, 0.402, 9.34], [9.558, 6.74, 7.855], [8.636, 4.002, 6.738], [9.317, 1.091, 9.126], [2.721, 7.334, 11.371], [3.071, 0.876, 6.029], [10.462, 2.067, 8.496], [3.782, 8.03, 12.35], [1.252, 7.773, 11.937], [7.51, 6.782, 9.589], [2.831, 9.616, 14.496], [8.532, 4.493, 11.411], [10.426, 9.642, 10.537], [0.553, 9.214, 11.976], [6.408, 9.774, 11.119], [1.106, 8.886, 6.04], [7.313, 3.556, 11.025], [4.436, 5.568, 5.642], [0.708, 10.421, 5.58], [0.738, 2.718, 9.742], [4.964, 9.688, 5.641], [10.241, 6.297, 6.436], [1.336, 2.779, 5.538], [8.981, 10.345, 13.377], [4.316, 4.956, 11.239], [9.038, 0.765, 11.987], [2.435, 0.446, 13.74], [9.149, 0.16, 10.416], [2.881, 5.715, 11.498], [9.385, 5.048, 10.016], [2.011, 4.146, 6.17], [7.994, 5.996, 12.028], [1.316, 8.785, 7.667], [4.153, 4.334, 8.122], [3.557, 1.34, 13.072], [5.995, 3.208, 6.113], [0.04, 7.7, 5.658], [4.352, 5.691, 7.263], [9.748, 4.002, 12.303], [9.802, 8.98, 13.01], [7.597, 3.036, 6.007], [9.241, 5.176, 5.768], [2.897, 10.27, 9.163], [0.27, 1.271, 15.585], [6.902, 6.808, 11.108], [9.753, 3.099, 7.479], [6.686, 8.285, 11.751], [5.626, 4.54, 5.248], [3.855, 8.33, 7.562], [4.02, 8.399, 5.932], [4.667, 7.1, 5.196], [5.421, 1.825, 5.509], [1.115, 1.322, 7.688], [5.203, 9.678, 10.056], [2.792, 3.655, 7.523], [5.012, 0.698, 7.858], [2.661, 8.774, 8.584], [3.067, 4.83, 5.128], [4.552, 3.73, 12.199], [8.626, 5.834, 8.824], [1.804, 8.405, 18.269], [1.979, 3.221, 18.562], [2.198, 1.99, 22.871], [10.091, 2.592, 16.207], [3.782, 9.482, 18.694], [4.065, 7.586, 17.999], [7.447, 8.388, 22.444], [2.196, 5.802, 21.348], [0.447, 8.389, 22.446], [0.447, 3.138, 22.446], [7.447, 6.915, 21.056], [9.127, 0.407, 19.174], [0.446, 9.64, 20.862], [2.434, 7.276, 15.695], [0.448, 1.667, 21.056], [5.698, 7.243, 22.87], [0.448, 4.39, 20.863], [7.456, 4.468, 18.5], [9.195, 9.682, 22.817], [4.513, 2.511, 18.047], [5.503, 1.67, 15.054], [9.221, 7.952, 15.713], [9.196, 1.99, 22.87], [7.472, 0.014, 16.989], [3.948, 8.388, 22.447], [7.446, 1.665, 21.056], [5.578, 1.249, 16.925], [5.696, 5.802, 21.348], [9.766, 0.857, 14.371], [2.268, 5.712, 19.259], [5.683, 5.217, 19.223], [3.943, 0.084, 17.123], [2.196, 7.241, 22.872], [8.342, 5.205, 16.891], [5.696, 0.552, 21.345], [9.197, 7.241, 22.871], [5.708, 10.315, 19.096], [2.21, 0.285, 19.234], [3.945, 4.388, 20.865], [0.458, 9.774, 18.714], [7.446, 9.639, 20.86], [3.854, 7.959, 14.344], [3.945, 9.638, 20.863], [5.374, 8.62, 15.299], [2.194, 9.683, 22.82], [2.196, 0.553, 21.346], [0.447, 6.916, 21.057], [9.197, 0.553, 21.345], [5.697, 1.992, 22.871], [5.696, 4.434, 22.822], [5.882, 4.735, 16.675], [9.36, 3.202, 18.817], [7.447, 3.137, 22.446], [3.947, 1.666, 21.057], [9.122, 5.694, 19.246], [3.946, 6.914, 21.06], [7.444, 4.389, 20.863], [2.194, 4.433, 22.823], [8.914, 1.742, 17.61], [9.197, 5.802, 21.347], [7.565, 9.415, 18.762], [1.701, 1.395, 14.891], [9.462, 8.433, 18.736], [7.31, 8.669, 15.604], [3.89, 4.213, 18.727], [9.196, 4.431, 22.819], [7.244, 7.871, 17.583], [5.362, 2.093, 13.076], [5.697, 9.683, 22.819], [0.494, 4.446, 18.782], [9.248, 6.882, 17.35], [3.947, 3.137, 22.447], [6.136, 5.255, 15.008], [2.425, 1.991, 10.07], [6.176, 0.511, 12.131], [8.884, 6.903, 13.604], [2.532, 6.743, 17.385], [5.94, 2.907, 9.928], [7.216, 6.693, 14.717], [0.469, 4.164, 10.793], [1.403, 10.49, 12.523], [0.652, 6.038, 17.382], [9.785, 2.35, 12.86], [3.327, 5.169, 17.032], [4.575, 5.907, 14.433], [6.55, 3.861, 14.007], [7.649, 9.9, 14.081], [2.773, 1.639, 17.92], [7.121, 2.562, 17.707]]}, "structure_after_r2SCAN": {"cell_angstrom": [10.5, 10.5, 28.0], "elements": "O O O O O Si O Si O O O O Si O Si O Si O Si O O O O Si O Si Si Si O Si O O O Si O Si Si O Si Si O O Si O O Si O Si O O O O O O O Si Si O O O O Si O O O O O O Si O O Si O O O O Hf O Hf Hf Hf Hf O O O O O O O Hf O O O O O O Hf O Hf Hf O O O O O O Hf O O O O Hf O Hf O O O Hf O Hf O O O O Hf O O O O O Hf Hf Hf O O Hf Hf O O Hf O Hf Hf Hf W Li O Li W Li O Li O O Li O O O O Li O", "tags": "11101000101010011001111111101001000111111101001000110011101000000100001011211122222121222121112122121111212211212121222222112212221211111211211211111111111111111", "positions_angstrom": [[4.445, 1.68, 10.209], [2.647, 7.68, 9.756], [5.452, 5.975, 11.249], [7.817, 4.798, 7.894], [-0.118, 0.063, 16.566], [1.522, 1.25, 6.143], [5.402, 3.393, 7.637], [4.64, 0.647, 6.274], [7.694, 9.84, 10.036], [2.52, 8.545, 5.323], [4.207, 4.396, 9.685], [1.077, 5.396, 6.624], [4.434, 0.357, 9.341], [9.558, 6.74, 7.855], [8.636, 4.002, 6.738], [9.303, 1.037, 9.017], [2.651, 7.272, 11.309], [3.071, 0.876, 6.029], [10.462, 2.067, 8.496], [3.752, 7.928, 12.273], [1.194, 7.729, 11.88], [7.477, 6.727, 9.593], [2.547, 9.407, 14.304], [8.558, 4.419, 11.35], [10.343, 9.494, 10.399], [0.461, 9.157, 11.863], [6.406, 9.653, 11.013], [1.106, 8.886, 6.04], [7.335, 3.506, 10.927], [4.436, 5.568, 5.642], [0.708, 10.421, 5.58], [0.703, 2.637, 9.808], [4.964, 9.688, 5.641], [10.241, 6.297, 6.436], [1.336, 2.779, 5.538], [8.926, 10.392, 13.232], [4.256, 4.895, 11.234], [8.998, 0.711, 11.79], [2.317, 0.297, 13.584], [9.099, 0.048, 10.252], [2.805, 5.657, 11.424], [9.417, 5.035, 9.982], [2.011, 4.146, 6.17], [8.009, 5.898, 11.99], [1.316, 8.785, 7.667], [4.153, 4.334, 8.122], [3.461, 1.115, 12.865], [5.995, 3.208, 6.113], [0.04, 7.7, 5.658], [4.352, 5.691, 7.263], [9.78, 3.928, 12.236], [9.755, 9.011, 12.944], [7.597, 3.036, 6.007], [9.241, 5.176, 5.768], [2.896, 10.27, 9.181], [0.2, 1.227, 15.417], [6.883, 6.703, 11.116], [9.753, 3.099, 7.479], [6.684, 8.201, 11.717], [5.626, 4.54, 5.248], [3.855, 8.33, 7.562], [4.02, 8.399, 5.932], [4.667, 7.1, 5.196], [5.421, 1.825, 5.509], [1.115, 1.322, 7.688], [5.174, 9.559, 9.981], [2.792, 3.655, 7.523], [5.012, 0.698, 7.858], [2.661, 8.774, 8.584], [3.067, 4.83, 5.128], [4.377, 3.658, 12.196], [8.626, 5.834, 8.824], [1.423, 7.981, 17.817], [1.762, 2.802, 18.242], [1.856, 1.558, 22.442], [10.131, 2.502, 16.253], [3.435, 9.031, 18.267], [3.686, 7.151, 17.447], [7.106, 7.956, 22.015], [1.854, 5.369, 20.919], [0.106, 7.957, 22.017], [0.106, 2.705, 22.017], [7.106, 6.482, 20.627], [8.818, 0.02, 18.772], [0.105, 9.207, 20.432], [2.021, 6.934, 15.231], [0.106, 1.234, 20.627], [5.357, 6.811, 22.441], [0.106, 3.957, 20.434], [7.051, 4.063, 18.147], [8.854, 9.25, 22.388], [4.284, 2.1, 17.791], [5.284, 1.43, 14.797], [9.054, 7.64, 15.41], [8.855, 1.558, 22.44], [7.226, -0.306, 16.668], [3.606, 7.955, 22.018], [7.105, 1.233, 20.626], [5.296, 0.836, 16.602], [5.355, 5.369, 20.919], [9.662, 1.006, 14.18], [1.918, 5.309, 18.8], [5.36, 4.917, 18.896], [3.591, -0.277, 16.786], [1.855, 6.809, 22.443], [7.708, 4.95, 16.388], [5.355, 0.12, 20.916], [8.856, 6.809, 22.442], [5.366, 9.878, 18.674], [1.876, -0.16, 18.829], [3.604, 3.955, 20.436], [0.141, 9.379, 18.286], [7.105, 9.206, 20.431], [3.68, 7.794, 14.236], [3.604, 9.205, 20.434], [5.198, 8.669, 15.022], [1.853, 9.25, 22.391], [1.855, 0.12, 20.917], [0.106, 6.484, 20.628], [8.856, 0.121, 20.916], [5.355, 1.56, 22.442], [5.355, 4.001, 22.393], [5.368, 4.294, 16.586], [8.97, 2.804, 18.542], [7.105, 2.705, 22.017], [3.606, 1.233, 20.628], [8.722, 5.274, 18.763], [3.605, 6.482, 20.631], [7.103, 3.956, 20.434], [1.852, 4.0, 22.394], [8.64, 1.388, 17.265], [8.856, 5.37, 20.918], [7.243, 9.035, 18.357], [1.644, 1.288, 14.745], [9.125, 8.041, 18.352], [7.141, 8.449, 15.194], [3.646, 3.88, 18.207], [8.855, 3.999, 22.39], [6.93, 7.54, 17.136], [5.225, 1.942, 12.848], [5.356, 9.251, 22.39], [0.207, 3.917, 18.275], [8.882, 6.511, 16.997], [3.606, 2.705, 22.018], [6.021, 5.028, 15.035], [2.398, 1.829, 10.158], [6.201, 0.401, 12.002], [8.893, 6.621, 13.604], [2.11, 6.313, 16.893], [6.035, 2.879, 9.764], [6.968, 6.53, 14.435], [0.521, 4.223, 10.732], [1.28, 10.491, 12.326], [0.238, 5.58, 16.931], [10.098, 2.195, 12.36], [2.824, 4.715, 16.509], [4.486, 5.806, 14.49], [6.353, 3.708, 13.936], [7.617, 9.928, 13.961], [2.568, 1.231, 17.678], [6.849, 2.194, 17.286]]}, "run_times": ["melt and quench of 2 cells with the learned potential PET-MAD, 64 runs (161 atoms): 2,930 to 5,419 s each on 4 vCPUs (AMD EPYC, Intel Xeon).", "r²SCAN relaxation, 127 runs (161 atoms): 95 to 744 s each on 16 vCPUs (AMD EPYC, Intel Xeon).", "HSE06 single point, 4 runs (161 atoms): 447 to 603 s each on 16 vCPUs (AMD EPYC, Intel Xeon)."]}